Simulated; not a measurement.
{"material": "K₀.₅Na₀.₅NbO₃/CaZrO₃ on KTa₀.₂₅Nb₀.₇₅O₃(001)", "family": "junctions of perovskite oxides", "design": {"substrate": "KTa0.25Nb0.75O3", "face": "001", "first": "K0.5Na0.5NbO3", "second": "CaZrO3"}, "junction": "K₀.₅Na₀.₅NbO₃/CaZrO₃ on KTa₀.₂₅Nb₀.₇₅O₃(001)", "structure": "perovskite", "substrate": "KTa₀.₂₅Nb₀.₇₅O₃", "face": "(001)", "method": {"program": "dft", "version": "0.2.0 for most permittivities and relaxations of superlattices", "settings": "PAW at 520 eV. Each layer is relaxed in r²SCAN as a strained bulk crystal. Its band edges are those of a dielectric-dependent hybrid, which is PBE0 with its share of exact exchange set once to the inverse of the layer's electronic permittivity in r²SCAN. r²SCAN adds the shifts from a finer k-mesh and from spin–orbit coupling. The potentials at the atoms of an r²SCAN superlattice line up the two layers, whose middles are held while the interfaces relax, and the barriers are the mean of its two interfaces'."}, "check_against_measurements": {"summary": "The barrier for holes was compared with five measured junctions (Schafranek et al., 2011; Treske et al., 2015; Baniecki et al., 2017; Kim et al., 2019; Hoffmann et al., 2026), which are too few for a verdict. Two of the five are photoemission values that their authors think 0.3 and 0.4 eV too small, and two more junctions were left out since laboratories disagree. Its mean error was 0.58 eV in a value, more than the measured values' mean size of 0.34 eV, and 0.43 eV in a change between two junctions, which beats predicting no change (0.73 eV) only through one of the five. Two barriers calculated as 1.1 eV were measured as 0.16 and 0.30 eV, and one calculated as −0.54 eV as 0.15 eV. HSE06, which hadn't been chosen beforehand, did better on the same five, with 0.37 eV in a value and 0.16 eV in a change. The barrier for electrons did worse than predicting no change, with a mean error of 1.2 eV on six junctions, whose values were derived from valence offsets and gaps, or from tunnelling fits that their authors call underestimates (Kim et al., 2017 and 2019; Cho et al., 2021). Alloys and the gaps are unchecked.", "properties": {"barrier for holes": {"bar": "missed, with too few cases, an error in a change of 0.43 eV, against a bar of 0.35 and 0.73 for predicting no change, and an error in a value of 0.58 eV, against a bar of 0.17", "least_change_taken_as_resolved": "0.75 eV"}}, "failed": {"barrier for electrons": "an error in a change of 0.83 eV, against a bar of 0.13 and 0.27 for predicting no change"}}, "warnings": "An alloy is one small ordered cell, the interfaces are undoped, and the atoms don't vibrate. Whether a layer could be grown, or would relax its strain, separate or take another structure, is untested. Each bulk layer keeps a centre of inversion, so a ferroelectric is calculated unpolarised. The superlattice's free planes can polarise. In five junctions with a titanate, barring their moves in the plane changed the r²SCAN line-up by up to 0.05 eV. Relaxed in the DFT code's r²SCAN, eleven alloys' lattice constants lay from 0.1% below to 0.8% above the interpolated ones, so an alloy's strains can be out by that much. Two B cations in equal amounts are in rock-salt order, whose gap may be far from a random alloy's. The layers share an AO plane at one interface and a BO₂ plane at the other, and the barriers are the mean of the two. Those planes leave no charge even where the cations' valences differ, so any electron gas is left out.", "definitions": "The barrier for electrons is the second layer's conduction edge less the first's, and that for holes is the first's valence edge less the second's. Of the four methods, the last is the result, and the only one that the check against measurements speaks of. The substrate only sets the lattice in the plane. Strain is positive under tension, against a lattice that in an alloy is interpolated linearly between calculated ones.", "barriers_from_the_first_layer_into_the_second_eV": {"r²SCAN": {"electrons": 2.401, "holes": 0.137}, "HSE06": {"electrons": 2.543, "holes": 0.178}, "dielectric-dependent hybrid": {"electrons": 2.687, "holes": 0.504}, "that hybrid with spin–orbit coupling": {"electrons": 2.723, "holes": 0.494}}, "calculated_alignment": "straddling (type I)", "layers": [{"material": "K₀.₅Na₀.₅NbO₃", "is_an_ordered_model_of_an_alloy": true, "strains_along_the_cell_vectors_in_the_plane_percent": [1.38, 1.38], "principal_strains_in_the_plane_percent": [1.38, 1.38], "strain_along_the_growth_percent": 0.6, "mean_bonds_A": {"Nb–O": 1.992}, "mean_B_O_B_angles_degrees": {"in the plane": 179.0, "across the plane": 180.0}, "electronic_permittivity_r2scan": 5.62, "share_of_exact_exchange": 0.178, "orbitals_of_the_edges_r2scan": {"valence": {"O 2p": 1.0}, "conduction": {"Nb 4d": 0.999}}, "gap_eV": {"r²SCAN": 1.978, "HSE06": 2.86, "dielectric-dependent hybrid": 2.998, "that hybrid with spin–orbit coupling": 2.956}, "structure_before_relaxing_A": {"symbols": ["O", "O", "O", "O", "O", "O", "O", "O", "O", "O", "O", "O", "Nb", "Nb", "Nb", "Nb", "K", "Na", "K", "Na"], "cell": [[5.649, 0.0, 0.0], [0.0, 5.649, 0.0], [0.0, 0.0, 7.815377]], "positions": [[1.271025, 1.553475, -0.195384], [4.095525, 1.271025, 0.195384], [1.553475, 4.377975, -0.195384], [4.377975, 4.095525, 0.195384], [0.28245, 0.0, 1.953844], [2.54205, 2.8245, 1.953844], [1.271025, 1.553475, 4.103073], [4.095525, 1.271025, 3.712304], [1.553475, 4.377975, 4.103073], [4.377975, 4.095525, 3.712304], [-0.28245, 0.0, 5.861533], [3.10695, 2.8245, 5.861533], [0.0, 0.0, 0.0], [2.8245, 2.8245, 0.0], [0.0, 0.0, 3.907689], [2.8245, 2.8245, 3.907689], [2.8245, 0.0, 1.953844], [0.0, 2.8245, 1.953844], [2.8245, 0.0, 5.861533], [0.0, 2.8245, 5.861533]]}, "structure_after_relaxing_A": {"symbols": ["O", "O", "O", "O", "O", "O", "O", "O", "O", "O", "O", "O", "Nb", "Nb", "Nb", "Nb", "K", "Na", "K", "Na"], "cell": [[5.649, 0.0, 0.0], [0.0, 5.649, 0.0], [0.0, 0.0, 7.927607]], "positions": [[1.400208, 1.424275, 7.92757], [4.249353, 1.424836, 6.3e-05], [1.399647, 4.224164, 7.927544], [4.248792, 4.224725, 3.8e-05], [0.000103, -0.000294, 1.981902], [2.824524, 2.824772, 1.981902], [1.400208, 1.424275, 3.963841], [4.249353, 1.424836, 3.96374], [1.399647, 4.224164, 3.963867], [4.248792, 4.224725, 3.963766], [5.648897, 0.000294, 5.945705], [2.824476, 2.824228, 5.945705], [-0.0, -0.0, 0.0], [2.8245, 2.8245, 0.0], [-0.0, -0.0, 3.963804], [2.8245, 2.8245, 3.963804], [2.824548, 3.3e-05, 1.981902], [0.000843, 2.824302, 1.981902], [2.824452, -3.3e-05, 5.945705], [-0.000843, 2.824698, 5.945705]]}}, {"material": "CaZrO₃", "is_an_ordered_model_of_an_alloy": false, "strains_along_the_cell_vectors_in_the_plane_percent": [-0.39, -0.39], "principal_strains_in_the_plane_percent": [-0.39, -0.39], "strain_along_the_growth_percent": 0.22, "mean_bonds_A": {"Zr–O": 2.096}, "mean_B_O_B_angles_degrees": {"in the plane": 145.7, "across the plane": 144.6}, "electronic_permittivity_r2scan": 4.26, "share_of_exact_exchange": 0.235, "orbitals_of_the_edges_r2scan": {"valence": {"O 2p": 0.989, "Zr 4p": 0.011}, "conduction": {"O 2p": 0.032, "Zr 4d": 0.967}}, "gap_eV": {"r²SCAN": 4.516, "HSE06": 5.581, "dielectric-dependent hybrid": 6.189, "that hybrid with spin–orbit coupling": 6.174}, "structure_before_relaxing_A": {"symbols": ["O", "O", "O", "O", "O", "O", "O", "O", "O", "O", "O", "O", "Zr", "Zr", "Zr", "Zr", "Ca", "Ca", "Ca", "Ca"], "cell": [[5.649, 0.0, 0.0], [0.0, 5.649, 0.0], [0.0, 0.0, 8.038726]], "positions": [[1.271025, 1.553475, -0.200968], [4.095525, 1.271025, 0.200968], [1.553475, 4.377975, -0.200968], [4.377975, 4.095525, 0.200968], [0.28245, 0.0, 2.009681], [2.54205, 2.8245, 2.009681], [1.271025, 1.553475, 4.220331], [4.095525, 1.271025, 3.818395], [1.553475, 4.377975, 4.220331], [4.377975, 4.095525, 3.818395], [-0.28245, 0.0, 6.029044], [3.10695, 2.8245, 6.029044], [0.0, 0.0, 0.0], [2.8245, 2.8245, 0.0], [0.0, 0.0, 4.019363], [2.8245, 2.8245, 4.019363], [2.8245, 0.0, 2.009681], [0.0, 2.8245, 2.009681], [2.8245, 0.0, 6.029044], [0.0, 2.8245, 6.029044]]}, "structure_after_relaxing_A": {"symbols": ["O", "O", "O", "O", "O", "O", "O", "O", "O", "O", "O", "O", "Zr", "Zr", "Zr", "Zr", "Ca", "Ca", "Ca", "Ca"], "cell": [[5.649, 0.0, 0.0], [0.0, 5.649, 0.0], [0.0, 0.0, 8.03755]], "positions": [[1.118432, 1.704135, 7.582078], [3.942932, 1.120365, 0.455472], [1.706068, 4.528635, 7.582078], [4.530568, 3.944865, 0.455472], [0.599247, 0.227222, 2.009388], [2.225253, 3.051722, 2.009388], [1.118432, 1.704135, 4.474247], [3.942932, 1.120365, 3.563303], [1.706068, 4.528635, 4.474247], [4.530568, 3.944865, 3.563303], [5.049753, -0.227222, 6.028163], [3.423747, 2.597278, 6.028163], [0.0, 0.0, -0.0], [2.8245, 2.8245, -0.0], [0.0, -0.0, 4.018775], [2.8245, 2.8245, 4.018775], [2.886009, -0.26192, 2.009388], [-0.061509, 2.56258, 2.009388], [2.762991, 0.26192, 6.028163], [0.061509, 3.08642, 6.028163]]}}], "superlattice": {"thicknesses_A": {"CaZrO₃": 22.1, "K₀.₅Na₀.₅NbO₃": 25.8}, "atoms_held": [1, 3, 6, 8, 11, 14, 17, 20, 23, 26, 29, 31, 34, 36, 39, 42, 45, 48, 51, 53, 56, 59, 63, 66, 70, 73, 76, 79, 82, 85, 89, 92, 95, 98, 102, 105, 108, 111, 115, 118], "structure_before_relaxing_A": {"symbols": ["O", "O", "O", "O", "O", "O", "O", "O", "O", "O", "O", "O", "O", "O", "O", "O", "O", "O", "O", "O", "O", "O", "O", "O", "O", "O", "O", "O", "O", "O", "O", "O", "O", "Zr", "Zr", "Zr", "Zr", "Zr", "Zr", "Zr", "Zr", "Zr", "Zr", "Zr", "Ca", "Ca", "Ca", "Ca", "Ca", "Ca", "Ca", "Ca", "Ca", "Ca", "Ca", "O", "O", "O", "O", "O", "O", "O", "O", "O", "O", "O", "O", "O", "O", "O", "O", "O", "O", "O", "O", "O", "O", "O", "O", "O", "O", "O", "O", "O", "O", "O", "O", "O", "O", "O", "O", "O", "O", "O", "Nb", "Nb", "Nb", "Nb", "Nb", "Nb", "Nb", "Nb", "Nb", "Nb", "Nb", "Nb", "Nb", "K", "K", "K", "Na", "Na", "Na", "K", "K", "K", "K", "Na", "Na", "Na"], "cell": [[5.649, 0.0, 0.0], [0.0, 5.649, 0.0], [0.0, 0.0, 47.867985]], "positions": [[1.118432, 1.704135, 47.412513], [1.118432, 1.704135, 7.582078], [1.118432, 1.704135, 15.619628], [3.942932, 1.120365, 8.493022], [3.942932, 1.120365, 16.530572], [1.706068, 4.528635, 47.412513], [1.706068, 4.528635, 7.582078], [1.706068, 4.528635, 15.619628], [4.530568, 3.944865, 8.493022], [4.530568, 3.944865, 16.530572], [0.599247, 0.227222, 2.009388], [0.599247, 0.227222, 10.046938], [0.599247, 0.227222, 18.084488], [2.225253, 3.051722, 2.009388], [2.225253, 3.051722, 10.046938], [2.225253, 3.051722, 18.084488], [1.118432, 1.704135, 4.474247], [1.118432, 1.704135, 12.511797], [1.118432, 1.704135, 20.549347], [3.942932, 1.120365, 3.563303], [3.942932, 1.120365, 11.600853], [3.942932, 1.120365, 19.638403], [1.706068, 4.528635, 4.474247], [1.706068, 4.528635, 12.511797], [1.706068, 4.528635, 20.549347], [4.530568, 3.944865, 3.563303], [4.530568, 3.944865, 11.600853], [4.530568, 3.944865, 19.638403], [5.049753, 5.421778, 6.028163], [5.049753, 5.421778, 14.065713], [3.423747, 2.597278, 6.028163], [3.423747, 2.597278, 14.065713], [3.423747, 2.597278, 22.103263], [-0.0, -0.0, -0.0], [-0.0, -0.0, 8.03755], [-0.0, -0.0, 16.0751], [2.8245, 2.8245, 8.03755], [2.8245, 2.8245, 16.0751], [-0.0, -0.0, 4.018775], [-0.0, -0.0, 12.056325], [-0.0, -0.0, 20.093875], [2.8245, 2.8245, 4.018775], [2.8245, 2.8245, 12.056325], [2.8245, 2.8245, 20.093875], [2.886009, 5.38708, 2.009388], [2.886009, 5.38708, 10.046938], [2.886009, 5.38708, 18.084488], [5.587491, 2.56258, 2.009388], [5.587491, 2.56258, 10.046938], [5.587491, 2.56258, 18.084488], [2.762991, 0.26192, 6.028163], [2.762991, 0.26192, 14.065713], [0.061509, 3.08642, 6.028163], [0.061509, 3.08642, 14.065713], [0.061509, 3.08642, 22.103263], [1.400208, 1.424275, 24.085127], [1.400208, 1.424275, 32.012734], [1.400208, 1.424275, 39.940341], [4.249353, 1.424836, 24.085227], [4.249353, 1.424836, 32.012834], [4.249353, 1.424836, 39.940441], [4.249353, 1.424836, 6.3e-05], [1.399647, 4.224164, 24.085101], [1.399647, 4.224164, 32.012708], [1.399647, 4.224164, 39.940315], [4.248792, 4.224725, 24.085202], [4.248792, 4.224725, 32.012809], [4.248792, 4.224725, 39.940416], [4.248792, 4.224725, 3.8e-05], [0.000103, 5.648706, 26.067066], [0.000103, 5.648706, 33.994673], [0.000103, 5.648706, 41.92228], [2.824524, 2.824772, 26.067066], [2.824524, 2.824772, 33.994673], [2.824524, 2.824772, 41.92228], [1.400208, 1.424275, 28.049005], [1.400208, 1.424275, 35.976612], [1.400208, 1.424275, 43.904219], [4.249353, 1.424836, 28.048904], [4.249353, 1.424836, 35.976511], [4.249353, 1.424836, 43.904118], [1.399647, 4.224164, 28.049031], [1.399647, 4.224164, 35.976638], [1.399647, 4.224164, 43.904245], [4.248792, 4.224725, 28.04893], [4.248792, 4.224725, 35.976537], [4.248792, 4.224725, 43.904144], [5.648897, 0.000294, 22.103262], [5.648897, 0.000294, 30.030869], [5.648897, 0.000294, 37.958476], [5.648897, 0.000294, 45.886083], [2.824476, 2.824228, 30.030869], [2.824476, 2.824228, 37.958476], [2.824476, 2.824228, 45.886083], [-0.0, -0.0, 24.085164], [-0.0, -0.0, 32.012771], [-0.0, -0.0, 39.940378], [2.8245, 2.8245, 24.085164], [2.8245, 2.8245, 32.012771], [2.8245, 2.8245, 39.940378], [2.8245, 2.8245, -0.0], [-0.0, -0.0, 28.048968], [-0.0, -0.0, 35.976575], [-0.0, -0.0, 43.904182], [2.8245, 2.8245, 28.048968], [2.8245, 2.8245, 35.976575], [2.8245, 2.8245, 43.904182], [2.824548, 3.3e-05, 26.067066], [2.824548, 3.3e-05, 33.994673], [2.824548, 3.3e-05, 41.92228], [0.000843, 2.824302, 26.067066], [0.000843, 2.824302, 33.994673], [0.000843, 2.824302, 41.92228], [2.824452, 5.648967, 22.103262], [2.824452, 5.648967, 30.030869], [2.824452, 5.648967, 37.958476], [2.824452, 5.648967, 45.886083], [5.648157, 2.824698, 30.030869], [5.648157, 2.824698, 37.958476], [5.648157, 2.824698, 45.886083]]}, "structure_after_relaxing_A": {"symbols": ["O", "O", "O", "O", "O", "O", "O", "O", "O", "O", "O", "O", "O", "O", "O", "O", "O", "O", "O", "O", "O", "O", "O", "O", "O", "O", "O", "O", "O", "O", "O", "O", "O", "Zr", "Zr", "Zr", "Zr", "Zr", "Zr", "Zr", "Zr", "Zr", "Zr", "Zr", "Ca", "Ca", "Ca", "Ca", "Ca", "Ca", "Ca", "Ca", "Ca", "Ca", "Ca", "O", "O", "O", "O", "O", "O", "O", "O", "O", "O", "O", "O", "O", "O", "O", "O", "O", "O", "O", "O", "O", "O", "O", "O", "O", "O", "O", "O", "O", "O", "O", "O", "O", "O", "O", "O", "O", "O", "O", "Nb", "Nb", "Nb", "Nb", "Nb", "Nb", "Nb", "Nb", "Nb", "Nb", "Nb", "Nb", "Nb", "K", "K", "K", "Na", "Na", "Na", "K", "K", "K", "K", "Na", "Na", "Na"], "cell": [[5.649, 0.0, 0.0], [0.0, 5.649, 0.0], [0.0, 0.0, 47.867985]], "positions": [[1.124187, 1.805149, 47.656807], [1.118432, 1.704135, 7.582078], [1.1204, 1.691964, 15.588023], [3.942932, 1.120365, 8.493022], [3.91605, 1.104945, 16.510846], [1.703356, 4.512222, 47.8005], [1.706068, 4.528635, 7.582078], [1.686686, 4.520496, 15.6256], [4.530568, 3.944865, 8.493022], [4.517874, 3.95097, 16.562618], [0.518216, 0.260837, 2.017458], [0.599247, 0.227222, 10.046938], [0.572545, 0.278051, 18.078583], [2.296937, 2.9691, 1.988149], [2.225253, 3.051722, 10.046938], [2.226894, 3.000628, 18.069085], [1.118727, 1.686523, 4.488205], [1.118432, 1.704135, 12.511797], [0.983183, 1.819463, 20.532312], [3.890022, 1.072678, 3.587169], [3.942932, 1.120365, 11.600853], [3.942414, 1.176763, 19.624469], [1.692541, 4.514507, 4.42952], [1.706068, 4.528635, 12.511797], [1.661964, 4.535726, 20.276204], [4.546455, 3.911649, 3.559638], [4.530568, 3.944865, 11.600853], [4.464587, 4.001493, 19.766479], [5.039607, 5.41323, 6.029547], [5.049753, 5.421778, 14.065713], [3.425856, 2.59687, 6.024842], [3.423747, 2.597278, 14.065713], [3.231483, 2.823882, 22.191101], [0.001439, -0.040004, 0.029169], [0.0, 0.0, 8.03755], [-0.016932, 0.016228, 16.068671], [2.8245, 2.8245, 8.03755], [2.817327, 2.82116, 16.067885], [-0.032929, 0.008099, 4.029036], [0.0, 0.0, 12.056325], [0.01949, 0.029714, 20.056058], [2.832704, 2.814885, 4.026488], [2.8245, 2.8245, 12.056325], [2.746854, 2.803639, 20.067787], [2.829387, 5.39141, 1.967203], [2.886009, 5.38708, 10.046938], [2.858531, 5.380432, 18.112245], [5.577182, 2.603626, 1.924592], [5.587491, 2.56258, 10.046938], [5.550069, 2.610735, 18.160709], [2.746037, 0.258097, 6.006371], [2.762991, 0.26192, 14.065713], [0.064228, 3.08472, 6.023042], [0.061509, 3.08642, 14.065713], [-0.017348, 3.094012, 22.165831], [1.290712, 1.526245, 23.904592], [1.400208, 1.424275, 32.012734], [1.386037, 1.470243, 39.904528], [4.169757, 1.306127, 24.224649], [4.249353, 1.424836, 32.012834], [4.238504, 1.452383, 39.9624], [3.952754, 1.303356, 0.404464], [1.502115, 4.259633, 23.968311], [1.399647, 4.224164, 32.012708], [1.41795, 4.266486, 39.917945], [4.384549, 4.080951, 24.312662], [4.248792, 4.224725, 32.012809], [4.256561, 4.245959, 39.967866], [4.370168, 4.066401, 0.41883], [0.139948, 5.599399, 26.087468], [0.000103, 5.648706, 33.994673], [0.073634, 5.743798, 41.909232], [2.665863, 2.772513, 26.086907], [2.824524, 2.824772, 33.994673], [2.739625, 2.84175, 41.924373], [1.417394, 1.389967, 28.132349], [1.400208, 1.424275, 35.976612], [1.420847, 1.471299, 43.98639], [4.259919, 1.404887, 28.013436], [4.249353, 1.424836, 35.976511], [4.263934, 1.462013, 43.806333], [1.394611, 4.188447, 28.111479], [1.399647, 4.224164, 35.976638], [1.428446, 4.254511, 43.974029], [4.246194, 4.198849, 27.982456], [4.248792, 4.224725, 35.976537], [4.264708, 4.243329, 43.798638], [5.426368, -0.20312, 22.219277], [5.618141, -0.062809, 30.03111], [5.648897, 0.000294, 37.958476], [5.505217, 0.058952, 45.820912], [2.874267, 2.818202, 30.036036], [2.824476, 2.824228, 37.958476], [3.074065, 2.8464, 45.915067], [-0.006589, 0.159066, 24.107482], [0.0, 0.0, 32.012771], [0.0091, -0.140513, 39.949741], [2.880702, 2.965238, 24.106475], [2.8245, 2.8245, 32.012771], [2.818616, 2.694416, 39.937303], [2.725544, 2.801803, -0.002396], [0.015534, 0.155625, 28.06074], [0.0, 0.0, 35.976575], [0.008899, -0.153643, 43.908125], [2.823022, 2.96141, 28.052736], [2.8245, 2.8245, 35.976575], [2.849042, 2.69841, 43.888183], [2.830335, 0.056389, 26.112584], [2.824548, 3.3e-05, 33.994673], [2.832198, -0.064536, 41.911595], [0.072139, 3.089272, 26.173849], [0.000843, 2.824302, 33.994673], [0.024987, 2.566621, 41.893707], [2.815254, 5.774623, 22.130286], [2.831471, 5.683473, 30.052678], [2.824452, 5.648967, 37.958476], [2.83961, 5.64618, 45.827877], [5.633324, 2.984429, 30.072231], [5.648157, 2.824698, 37.958476], [5.59589, 2.619438, 45.699115]]}}, "run_times": ["r²SCAN relaxation of a strained layer in the DFT code, 4 runs (20 atoms): 38 to 63 s each on 16 vCPUs (Intel Xeon).", "r²SCAN bands and permittivity of a strained layer in the DFT code, 2 runs (20 atoms): 93 to 106 s each on 16 vCPUs (Intel Xeon).", "r²SCAN, HSE06, dielectric-dependent hybrid and spin–orbit levels of a strained layer in the DFT code, 2 runs (20 atoms): 127 to 128 s each on 16 vCPUs (AMD EPYC).", "r²SCAN relaxation of the superlattice (120 atoms): 328 s on 16 vCPUs (Intel Xeon)."]}